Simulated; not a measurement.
{"formula": "CsGdCdSe3", "space_group": "Cmcm", "property": "relaxed structure and ground state", "method": {"name": "vdW-DF2", "program": "VASP 6.6.1", "in_general": "The crystal is relaxed with density functional theory in VASP, a plane-wave PAW code, using vdW-DF2, a nonlocal van der Waals functional, with spin. DFT starts from a learned potential's guess (PET-MAD or PET-OMat) where that lies near the starting structure, and from the starting structure too where the guess goes far. A few collinear magnetic orders are tried wherever a moment survives, and the relaxation keeps the starting symmetry unless such an order lowers it. All this is at 0 K, for perfectly ordered crystals, without zero-point energy, spin–orbit coupling or a Hubbard U. VASP gives the energies, forces and stresses, and our own optimiser moves the atoms and the cell, with the stress corrected for the finite cutoff."}, "values": {"volume_Å3_per_atom": 35.06, "density_g_per_cm3": 5.05, "formation_energy_eV_per_atom": -1.429, "band_gap_eV": 1.1, "least_direct_gap_eV": 1.1, "magnetic_order": "antiferromagnetic", "net_spin_moment_μB_per_formula_unit": 0.0, "largest_atomic_spin_moment_μB": 6.87}, "structure": {"cell": {"a": 4.449, "b": 16.315, "c": 11.591}, "sites": [["Cs", "4c", 0, 0.2592, 0.25], ["Gd", "4a", 0, 0, 0], ["Cd", "4c", 0, 0.545, 0.25], ["Se", "4c", 0, 0.9417, 0.25], ["Se", "8f", 0, 0.3789, 0.545]], "relaxed_in": "vdW-DF2", "starting_structure": "a measured one from the Crystallography Open Database", "before_relaxation": {"space_group": "Cmcm", "cell": {"a": 4.278, "b": 15.832, "c": 11.155}, "sites": [["Cs", "4c", 0, 0.2577, 0.25], ["Gd", "4a", 0, 0, 0], ["Cd", "4c", 0, 0.5417, 0.25], ["Se", "4c", 0, 0.9404, 0.25], ["Se", "8f", 0, 0.3786, 0.5471]]}}, "measured": ["Measured at 153 K: a = 4.278 Å, b = 15.832 Å and c = 11.155 Å (Mitchell et al., Inorganic Chemistry, 2003; COD 4313792). The relaxed volume is 11.4% larger. In the measured cell, the relaxed fractional coordinates put every atom within 0.06 Å of its measured place."], "notes_on_the_results": {"notes": ["Relaxed CsGdCdSe₃: space group Cmcm, 12 atoms in the primitive cell, 35.06 Å³ per atom, 5.05 g/cm³", "Neighbours: Cs has 8 Se (2 at 3.72, 2 at 3.94 and 4 at 3.96 Å). Gd has 6 Se (4 at 3.02 and 2 at 3.05 Å) [GdSe₆ octahedron, angles 85 to 95°]. Cd has 4 Se (2 at 2.68 and 2 at 2.79 Å) [CdSe₄ tetrahedron, angles 106 to 125°]. Se1 has 2 Cd at 2.79 Å, 2 Gd at 3.05 Å and 2 Cs at 3.72 Å. Se2 has 1 Cd at 2.68 Å, 2 Gd at 3.02 Å and 3 Cs (1 at 3.94 and 2 at 3.96 Å). The shortest Gd–Cd distance is 3.73 Å.", "Formation energy: −1.429 eV per atom, from bcc Cs (space group Im-3m), hcp Gd (space group P6_3/mmc, antiferromagnetic in vdW-DF2, unlike the real metal), hcp Cd (space group P6_3/mmc) and trigonal Se (space group P3_121).", "Magnetism: antiferromagnetic, with no net moment. Spins are opposed in all of the Gd–Gd pairs at 4.45 Å and in all at 5.80 Å. The spins form alternating (112) layers, 3.4 Å apart. The pairs that Se bridges at over 140° are Gd–Se–Gd at 5.80 Å (144°), all opposed. The moments within atomic spheres, whose radii are about 0.4 of each atom's shortest bond and so grow with it, are Gd ±6.87 μB.", "This is the lowest state found from nine collinear starts. On the structure relaxed from parallel spins, rougher runs with fewer k-points give the states these energies in meV per Gd, by the share of Gd–Gd pairs that are opposed: this order (all at 4.45 Å, all at 5.80 Å and half at 8.46 Å), −5.2; all at 4.45 Å, half at 5.80 Å and half at 8.46 Å, −4.3; all at 4.45 Å, none at 5.80 Å and half at 8.46 Å, −3.8; none at 4.45 Å, all at 5.80 Å and all at 8.46 Å, −1.9; parallel, 0. With each relaxed and with the full k-points, this state lies 4.7 meV per Gd below parallel spins. The list leaves out further states, from −1.6 up.", "Band gap (vdW-DF2): 1.10 eV, direct. That is in the zone of the magnetic cell, which is twice as large as the crystal's primitive cell and folds its bands."]}, "run_times": {"this_calculation": ["VASP, vdW-DF2 single point, 7 runs (12 atoms, spin-polarised): from 1.9 min (12 k-points, light settings) to 13 min (80 k-points) on 16 vCPUs, summing to 36 min.", "VASP, vdW-DF2 single point, 7 runs (24 atoms, spin-polarised, light settings): from 4.2 min (12 k-points) to 9.8 min (24 k-points) on 32 vCPUs, summing to 43 min.", "The learned potential PET-OMat, finite-difference Hessian to precondition DFT's relaxation, 4 runs: from 10 s to 14 s (both of those: 12 atoms) on 4 vCPUs (Intel Xeon), summing to 46 s.", "VASP, vdW-DF2 relaxation, 3 runs (12 atoms, spin-polarised): from 16 min (24 k-points, 5 steps) to 39 min (80 k-points, 3 steps) on 16 vCPUs (AMD EPYC), summing to 91 min.", "VASP, vdW-DF2 relaxation (24 atoms, 40 k-points, spin-polarised, 3 steps): 80 min on 32 vCPUs (AMD EPYC).", "VASP, vdW-DF2 single point with band energies (24 atoms, 40 k-points, bands at 91 k-points, spin-polarised): 56 min on 32 vCPUs (AMD EPYC).", "Together these used 129 vCPU-hours."]}}